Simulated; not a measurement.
{"formula": "CsCeP4O12", "space_group": "P2_1", "property": "orbital make-up of the electronic states", "method": {"name": "r²SCAN+U (U = 1 eV on Ce), with Löwdin's projections of the states", "program": "dft", "known_error": "We haven't tested it with a U on an f shell, and without a U another choice of orbitals often changes a share by 10 to 60% of itself, and typically moves a centre by 0.1 eV, or by 0.3 for an early metal's d and 0.7 for a metal's p."}, "notes": ["The DFT code projects the states on free atoms' orbitals, made orthogonal by Löwdin's method, and our own script averages over energy, so counts and shares are approximate.", "A shell's centre is the mean energy of the middle 80% of its filled states, over all its element's atoms, and its marks are the means around their 10% and 90% points. Its count includes its share of the bonds, so a formally empty shell has one too.", "Energies are from the valence-band top, and states are counted down to −12 eV, or −17 for Cs 5p. A shell may have gaps between its marks, so its centre is a mean and needn't be a level. Weight in a distant band can pull a mark far out, and the centre too.", "The U lowers the filled states of the shell that it acts on and raises the empty ones, so these figures depend on its size.", "The shares of the highest filled and the lowest empty state are means over any states that are degenerate with them. Those within 0.3 eV can differ, since a flatter band nearby can outweigh that state.", "The rest of the states lies in shells that aren't named, such as most elements' outer s, or in no orbital, as between the atoms. Most metals' empty p shells aren't projected on, so their neighbours' counts and shares take in part of that weight.", "The empty d shell of Cs isn't projected on, so the other atoms' shares take in part of that weight.", "The d shell of Ce is wide enough to take in part of the neighbours' states, so its weight in the filled states can be too high.", "These states are calculated without spin–orbit coupling, which would split Ce 4f and Cs 5p.", "The remaining notes are on the crystal's structure and ground state.", "In our tests on UO₂, CeO₂ and CeF₃, the gap in r²SCAN+U was about 1 to 3 eV too narrow (against the measured gaps in Chen and Kaltsoyannis, J. Phys. Chem. C 126, 11426, 2022; Lukens et al., Chemical Science, 2023; and Itoh et al., Journal of Luminescence, 2009).", "r²SCAN+U can choose the wrong magnetic order, or give one to a crystal that really has none."], "caution": "Some of these results are doubtful; see the notes after them.", "structure": {"cell": {"a": 7.223, "b": 9.294, "c": 8.856, "beta": 99.37}, "sites": [["Cs", "2a", 0.1724, -0.002, 0.176], ["Ce", "2a", 0.2955, 0.1632, 0.6967], ["P", "2a", 0.1469, 0.5367, 0.544], ["P", "2a", 0.1947, 0.5904, 0.2275], ["P", "2a", 0.4162, 0.3893, 0.0713], ["P", "2a", 0.4389, 0.7703, 0.6265], ["O", "2a", 0.006, 0.1333, 0.8158], ["O", "2a", 0.0371, 0.1115, 0.4897], ["O", "2a", 0.1573, 0.4, 0.6315], ["O", "2a", 0.2272, 0.5068, 0.3887], ["O", "2a", 0.2276, 0.4626, 0.1136], ["O", "2a", 0.2927, 0.644, 0.6411], ["O", "2a", 0.3442, 0.7011, 0.2317], ["O", "2a", 0.3441, 0.9113, 0.5938], ["O", "2a", 0.3578, 0.3174, 0.9227], ["O", "2a", 0.4246, 0.2175, 0.4693], ["O", "2a", 0.4258, 0.9942, 0.9094], ["O", "2a", 0.4547, 0.2654, 0.1985]], "relaxed_in": "r²SCAN+U (U = 1 eV on Ce)", "starting_structure": "a calculated one from the Materials Project"}, "values": {"filled_shells": {"Cs 5p": {"electrons_per_atom": 6.0, "centre_eV": -8.5, "lower_mark_eV": -8.8, "upper_mark_eV": -7.6}, "Ce 5d": {"electrons_per_atom": 1.0, "centre_eV": -6.3, "lower_mark_eV": -8.4, "upper_mark_eV": -3.7}, "Ce 4f": {"electrons_per_atom": 1.2, "centre_eV": -0.21, "lower_mark_eV": -3.6, "upper_mark_eV": 0.0}, "P 3p": {"electrons_per_atom": 1.0, "centre_eV": -7.62, "lower_mark_eV": -11.0, "upper_mark_eV": -4.4}, "O 2p": {"electrons_per_atom": 4.8, "centre_eV": -5.37, "lower_mark_eV": -8.6, "upper_mark_eV": -3.4}}, "shares_within_0.3_eV_of_the_valence_band_top_percent": {"Ce 4f": 98, "O 2p": 1}, "shares_within_0.3_eV_of_the_conduction_band_bottom_percent": {"Ce 4f": 98, "O 2p": 1, "the rest": 1}, "shares_of_the_highest_filled_state_percent": {"Ce 4f": 98, "O 2p": 1}, "shares_of_the_lowest_empty_state_percent": {"Ce 4f": 98, "the rest": 1}, "other_spins_edge_below_the_valence_band_top_eV": 2.93, "other_spins_edge_above_the_conduction_band_bottom_eV": 0.86, "top_and_bottom_have_opposite_spins": false}, "ground_state": {"method": "r²SCAN+U", "program": "dft", "energy_above_hull_meV_per_atom": 0, "magnetic_order": "ferromagnetic", "kind_of_order_is_decided_in_this_method": false}, "notes_on_the_results": {"notes": ["What a shell has below the lowest energy that is counted, as in the 2s bands of N, O and F, is left out, so its count can be short. That limit may run through a band here, so the marks and centres of P 3p may depend on it.", "The highest energy at which Cs 5p holds most of the states is −8.44 eV, with no empty range between that and the next filled states.", "The remaining notes are on the crystal's structure and ground state.", "The magnetic order is undecided, since the lowest states are too close to rank with confidence.", "The electrons with a U may settle in several states, and this is the lowest that a search found in this cell."]}, "run_times": {"this_property": ["r²SCAN+U single point with density of states (36 atoms, 36 k-points, 336-point k-mesh for the density of states, spin-polarised): 14 min on 16 vCPUs (Intel Xeon)."]}}